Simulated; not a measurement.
{"formula": "CdBeSe2", "space_group": "I-42d", "property": "lattice thermal conductivity", "of": {"temperature_K": 300}, "method": {"name": "the phonons' Boltzmann equation with three-phonon, four-phonon and isotope scattering, and wave-like tunnelling between branches, on forces from r²SCAN", "program": "The DFT code, phono3py 4.13 and FourPhonon 1.3, with our own scripts for the force constants", "known_error": "In our test of r²SCAN near 300 K on 44 crystals that are bonded in three dimensions, it lay typically 13% above single crystals' measured values and 50% above polycrystals', and one in ten was off by a factor of 2."}, "notes": ["Cd and Be are ordered here on sites with like surroundings, over which a real sample may mix them at random. The conductivity is the ordered model's. Scattering by disorder is left out, so the disordered alloy's may be several times lower, above all where it mixes unlike masses.", "The conductivity is a mean over directions, for the perfect lattice as it is at 0 K, whether or not that survives to this temperature.", "The force constants were fitted to the forces in 140 randomly displaced supercells, with Born charges found by perturbation theory with r²SCAN.", "The strongest bonds set the cubic forces' share, which says little of a loosely held atom.", "The carriers' medians are weighted by the heat that each mode carries, and that of the free path needn't be the product of the other two. These medians follow whichever modes still carry the heat, so more scattering can raise them.", "Branches are counted from the lowest at each wavevector.", "The phonons' mesh has 1,210 wavevectors, and a listed mode's share of the heat is that of all its equivalent wavevectors together. The modes nearest Γ also stand for the longer waves that the mesh misses, so their shares, and those of the lowest frequencies, depend on the mesh.", "Tunnelling between branches is in the conductivity, and is left out of the shares of the heat and of the medians.", "The grains' walls are taken to scatter every phonon. The values by axis within one grain have the bulk crystal's tunnelling.", "Wavevectors q are in the reciprocal axes of the conventional cell.", "The remaining notes are on the crystal's structure and ground state.", "The gap in r²SCAN is typically 20 to 30% too narrow, by our tests."], "values": {"conductivity_W_per_m_K": 7.2, "conductivity_by_axis_W_per_m_K": {"a": 7.6, "b": 7.6, "c": 6.3}, "isotopically_pure_conductivity_W_per_m_K": 7.4, "conductivity_in_100_nm_grains_W_per_m_K": 3.1, "conductivity_by_axis_within_one_100_nm_grain_W_per_m_K": {"a": 3.4, "b": 3.4, "c": 2.5}, "frequency_below_which_heat_is_carried_in_100_nm_grains_cm-1": {"50%": 49, "90%": 165}, "percent_of_heat_by_the_lowest_three_branches_in_100_nm_grains": 59, "lattice_thermal_diffusivity_mm2_per_s": 4.3, "isochoric_heat_capacity_MJ_per_m3_K": 1.66, "heat_carriers": {"median_free_path_nm": 160, "median_speed_km_per_s": 2.2, "median_lifetime_ps": 72, "percent_of_heat_capacity_that_carries_half_the_heat": 0.49}, "frequency_below_which_heat_is_carried_cm-1": {"50%": 33, "90%": 103}, "percent_of_heat_by_frequency_cm-1": {"0 to 20": 19, "20 to 40": 46, "40 to 60": 17, "60 to 80": 8, "80 to 100": 1, "100 to 120": 1, "120 to 140": 3, "140 to 160": 2, "over 160": 5}, "percent_of_heat_by_branch": {"1": 31, "2": 24, "3": 26, "4": 2, "5": 5, "6": 2, "7 to 24": 10}, "modes_that_carry_the_most_heat": [{"branch": 3, "at": "q = (1/11, 0, 0)", "equivalent_wavevectors": 4, "frequency_cm-1": 23, "speed_km_per_s": 4.2, "lifetime_ps": 200, "percent_of_heat": 6.5}, {"branch": 3, "at": "q = (1/11, 0, 1/5)", "equivalent_wavevectors": 8, "frequency_cm-1": 35, "speed_km_per_s": 4.0, "lifetime_ps": 95, "percent_of_heat": 5.5}, {"branch": 1, "at": "q = (1/11, 0, 0)", "equivalent_wavevectors": 4, "frequency_cm-1": 13, "speed_km_per_s": 2.4, "lifetime_ps": 380, "percent_of_heat": 4.2}, {"branch": 3, "at": "q = (0, 0, 1/5)", "equivalent_wavevectors": 2, "frequency_cm-1": 24, "speed_km_per_s": 3.7, "lifetime_ps": 230, "percent_of_heat": 3.6}, {"branch": 2, "at": "q = (1/11, 0, 0)", "equivalent_wavevectors": 4, "frequency_cm-1": 14, "speed_km_per_s": 2.6, "lifetime_ps": 290, "percent_of_heat": 3.5}, {"branch": 1, "at": "q = (1/11, 0, 1/5)", "equivalent_wavevectors": 8, "frequency_cm-1": 15, "speed_km_per_s": 1.8, "lifetime_ps": 260, "percent_of_heat": 3.1}, {"branch": 3, "at": "q = (1/11, 1/11, 0)", "equivalent_wavevectors": 4, "frequency_cm-1": 33, "speed_km_per_s": 4.2, "lifetime_ps": 99, "percent_of_heat": 2.9}, {"branch": 1, "at": "q = (1/11, 1/11, 0)", "equivalent_wavevectors": 4, "frequency_cm-1": 15, "speed_km_per_s": 2.0, "lifetime_ps": 380, "percent_of_heat": 2.5}], "heat_capacity_weighted_anharmonic_linewidth_percent_of_frequency": 0.92, "cubic_forces_at_classical_thermal_displacements_percent_of_harmonic": 20, "four_phonon_percent_of_heat_carrying_phonons_scattering": 11, "tunnelling_percent_of_conductivity": 2}, "structure": {"cell": {"a": 5.731, "c": 10.8}, "sites": [["Cd", "4a", 0, 0, 0], ["Be", "4b", 0, 0, 0.5], ["Se", "8d", 0.3088, 0.25, 0.125]], "relaxed_in": "r²SCAN", "starting_structure": "a calculated one from the Alexandria database"}, "ground_state": {"method": "r²SCAN", "program": "dft", "energy_above_hull_meV_per_atom": 29, "magnetic_order": "none"}, "notes_on_the_results": {"notes": ["The conductivity would be 12% higher without four-phonon scattering, and 1% lower in the relaxation-time approximation.", "Our own correction for the longest sound waves, which phono3py's mesh samples poorly, gives 16% of the conductivity.", "Tunnelling isn't calculated again for the mean values without four-phonon scattering, with one isotope of each element and in grains, but is held at 0.11 W/(m K).", "By the fitted force constants, the lowest optical mode at Γ is 61 cm⁻¹, moving the atoms mostly perpendicular to c, with 66% of its kinetic energy on Cd and 34% on Se; and the lowest mode of the waves that double the cell, at the zone-boundary point q = (0, 0, 1), is 47 cm⁻¹, moving the atoms mostly perpendicular to c, with 65% of its kinetic energy on Cd and 35% on Se.", "A separate calculation of its harmonic spectrum, by frozen waves, found no imaginary mode at its own wavevectors."]}, "run_times": {"this_property": ["Drawing of randomly displaced supercells: 1 s on 4 vCPUs (Intel Xeon).", "r²SCAN single point, 54 runs: from 8 s (40 atoms, 9 k-points) to 27 s (40 atoms, 16 k-points) on 16 vCPUs, summing to 14 min.", "r²SCAN single point, 90 runs: from 17 s (24 atoms, 9 k-points) to 52 s (32 atoms, 12 k-points) on 4 vCPUs (AMD EPYC), summing to 47 min.", "r²SCAN DFPT permittivity and Born charges with their ground state (8 atoms, 5×5×5 k-mesh, further k-points of its own for the field's response): 24 s on 16 vCPUs (AMD EPYC).", "phono3py and FourPhonon, phonon Boltzmann transport with three-phonon scattering and randomly sampled four-phonon processes, after a fit of force constants to given forces (8 atoms, 1,210 three-phonon q-points): 2.8 min on 16 vCPUs (Intel Xeon).", "Together these used 7.8 vCPU-hours."]}}